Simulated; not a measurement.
{"formula": "BaSrAg2Te2F2", "space_group": "P4mm", "property": "self-trapping of a carrier as a small polaron", "of": {"carrier": "electron"}, "method": {"name": "r²SCAN supercell at one k-point, searched from several distortions in PBEsol, with the carrier's self-interaction avoided by taking its energy from an orbital of the distorted, neutral cell and its forces from a run with a twentieth of it, and corrected for the cell's size", "program": "VASP 6.6.1, with our DFT code for the permittivities, and pydefect 0.10.1 for the correction", "known_error": "In 34 cases in oxides and halides, of which only three were free holes, it agreed with measurement on whether a carrier traps itself."}, "notes": ["A starting distortion around a single atom was calculated for Ag, Ba and Sr, and for no other element.", "Only a few of the crystal's bonds and sites were distorted, so a trap elsewhere isn't ruled out.", "The values leave out spin–orbit coupling.", "The remaining notes are on the crystal's structure and ground state.", "r²SCAN puts Cu's and Ag's filled d levels too high, so such a compound's gap is typically 0.6 to 1.1 eV too narrow, and can close.", "With spin–orbit coupling a gap in r²SCAN is usually too narrow, so it needn't be nearer the real one than the gap without."], "structure": {"cell": {"a": 4.439, "c": 9.715}, "sites": [["Ag", "2c", 0.5, 0, 0], ["Ba", "1a", 0, 0, 0.3634], ["Sr", "1b", 0.5, 0.5, 0.6436], ["Te", "1a", 0, 0, 0.8091], ["Te", "1b", 0.5, 0.5, 0.1925], ["F", "2c", 0.5, 0, 0.5159]], "relaxed_in": "r²SCAN", "starting_structure": "a calculated one from the Open Quantum Materials Database"}, "values": {"trapping_energy_eV": 0.0}, "ground_state": {"method": "r²SCAN", "program": "our DFT code", "energy_above_hull_meV_per_atom": 7, "magnetic_order": "none"}, "notes_on_the_results": {"notes": ["The supercell has 48 atoms, and its images lie 9.9 Å apart. In that cell, at one mean-value k-point, away from Γ, VASP relaxed four starting distortions with PBEsol, and then with r²SCAN the two lowest that stayed localised and the likeliest that didn't. In r²SCAN, at that k-point, the undistorted cell's lowest empty orbital is 52% on Te, 29% on Ag, 8% on Sr and 8% on Ba, counting only what lies within spheres about the atoms, which would miss much of it if it is s-like.", "No self-trapped electron was found. Held on and around one Te (one with 4 Ag and 4 Ba neighbours), it costs 0.23 eV more than a free electron at the conduction-band bottom, and is on the verge of spreading out. So the trapping energy is given as 0. A large polaron, wider than the cell, isn't ruled out."]}, "run_times": {"this_property": ["Our DFT code, r²SCAN single point (8 atoms, 75 k-points): 8 s on 4 vCPUs (AMD EPYC).", "Our DFT code, r²SCAN DFPT Γ-point phonons, permittivity and Born charges with their ground state (8 atoms, 72 k-points, 200-point k-mesh for the density and further k-points of its own for the field's response): 34 s on 16 vCPUs (AMD EPYC).", "pydefect, finite-size charge corrections, 5 runs: 3 to 6 s each on 4 vCPUs (AMD EPYC), summing to 19 s."]}}